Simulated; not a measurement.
{"formula": "AgInS2", "space_group": "I-42d", "property": "point defect", "of": {"defect": "Tm on Ag's site"}, "method": {"name": "r²SCAN supercell at one k-point, searched from several starting structures in PBEsol, corrected for its size, and set against HSE06's band edges, with the energies of the states that are stable or nearly so from a larger supercell of 96 atoms, with the 4f electrons of Tm held in the core, as many as Tm³⁺ has", "program": "VASP 6.6.1, with our DFT code for the band edges and the permittivity, and pydefect 0.10.1 for the correction", "known_error": "This sort of defect wasn't checked systematically, but donors' levels deeper than 0.1 eV were 0.4 eV from measured ones on average, and anion vacancies' 0.6 eV; any level at which the 4f shell of Tm gains or loses an electron is missing, and so is any charge that needs one; formation energies were 0.5 eV off for Schottky and Frenkel pairs, nearly all in halides, and a like calculation of neutral oxygen vacancies was 0.8 eV off; those tests had no larger supercell."}, "notes": ["Charges from +2 to 0 were calculated, in a supercell of 48 atoms whose images lie 10.9 Å apart. There, at one mean-value k-point, away from Γ, VASP relaxed eight defect structures with PBEsol, and then, with r²SCAN, the best at each charge that the defect held. A relaxation stops, often at its first step in the second functional, once it is predicted to gain under 4 meV more in the first or 8 meV in the second, and that gain is counted. One that runs out of steps may have up to 50 meV left. The size correction (after Kumagai and Oba) uses a static permittivity of 9.5 to 10.1 by axis.", "Only the nearest neighbours are listed, so longer bonds may be left out.", "The remaining notes are on the crystal's structure and ground state.", "r²SCAN puts Cu's and Ag's filled d levels too high, so such a compound's gap is typically 0.6 to 1.1 eV too narrow, and can close."], "caution": "Some of these results are doubtful; see the notes after them.", "values": {"host_band_gap_eV": 1.47, "stable_charges": [2, 1, 0], "further_charges_may_be_stable": true, "transition_levels": [{"charges": "+2/+1", "above_valence_band_eV": 1.38, "below_conduction_band_eV": 0.09, "kind": "shallow donor"}, {"charges": "+1/0", "above_valence_band_eV": 1.44, "below_conduction_band_eV": 0.02, "kind": "shallow donor"}], "formation_energy_with_fermi_level_at_valence_band_top_eV": {"+2": -0.24, "+1": 1.13, "0": 2.58}, "formation_energy_with_fermi_level_in_mid_gap_eV": 1.22, "growth_for_these_energies": {"favours_the_defect": "most", "chemical_potentials_from_elements_at_0_K_eV": {"Tm": -4.99, "Ag": 0.0}, "in_equilibrium_with": ["elemental Ag", "solid AgIn₅S₈ from the Materials Project", "solid Tm₂S₃ from the Materials Project"]}}, "structure": {"cell": {"a": 5.897, "c": 11.328}, "sites": [["Ag", "4a", 0, 0, 0], ["In", "4b", 0, 0, 0.5], ["S", "8d", 0.2618, 0.25, 0.125]], "relaxed_in": "r²SCAN", "starting_structure": "a measured one from the Crystallography Open Database"}, "ground_state": {"method": "r²SCAN", "program": "our DFT code", "energy_above_hull_meV_per_atom": 0, "magnetic_order": "none"}, "notes_on_the_results": {"notes": ["Aligned by the mean electrostatic potential, HSE06's valence-band top lies 0.47 eV below r²SCAN's, and its conduction-band bottom 0.18 eV above r²SCAN's, whose gap is 0.81 eV with the supercell's settings. Unless it is said below, a deep level stays put while those edges move, so its depth changes by that edge's shift.", "With r²SCAN, VASP also relaxed the states that are stable or nearly so in a larger supercell, of 96 atoms whose images lie 13.7 Å apart, and corrected them likewise. That changed their energies by +0.03 eV at +2. The results include those changes, while the structures and any other state's energy are the first cell's. Counting from the valence-band top, the first cell alone gave (+2/+1) shallow, about 0.088 eV from the conduction-band bottom by a hydrogen-like model; (+1/0) shallow, about 0.022 eV from the conduction-band bottom by a hydrogen-like model.", "The level (+2/+1) is shallow: no deeper state of its electron was found by a search that began in PBEsol, and a hydrogen-like model with a calculated band mass of 0.15 free-electron masses binds it by roughly 0.088 eV. The level (+1/0) is shallow: no deeper state of its electron was found by a search that began in PBEsol, and a hydrogen-like model with a calculated band mass of 0.15 free-electron masses binds it by roughly 0.022 eV.", "At a charge of +2, it has 4 S at 2.59 Å, where Ag had 4 S at 2.56 Å.", "The 4f electrons of Tm are held in the core, so any band edge, level or trapping that they would bring is left out. No run was made at a negative charge, since the search stops where PBEsol shows no level of the defect's own for more electrons, so such a state isn't ruled out.", "With the Fermi level less than 0.12 eV above the valence-band top its energy is below zero, so it would form until it had pushed the Fermi level back."]}, "run_times": {"this_property": ["Our DFT code, r²SCAN single point (8 atoms, 75 k-points): 8 s on 4 vCPUs (Intel Xeon).", "Our DFT code, HSE06 single point with band energies (8 atoms, 75 k-points, bands at 2 k-points): 42 s on 16 vCPUs (AMD EPYC).", "Our DFT code, r²SCAN single point with band energies (8 atoms, 5×5×5 k-mesh, bands at 4 k-points): 10 s on 4 vCPUs (AMD EPYC).", "Our DFT code, r²SCAN DFPT Γ-point phonons, permittivity and Born charges with their ground state (8 atoms, 147 k-points, further k-points of its own for the field's response): 46 s on 16 vCPUs (Intel Xeon).", "pydefect, finite-size charge corrections, 8 runs: 1 to 2 s each on 4 vCPUs, summing to 12 s.", "Its runs, timed or not, include those on the perfect crystal, and any on an element, but not those behind its hull of competing phases."]}}